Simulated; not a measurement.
{"step": "H in the O vacancy → the vacancy + H on a nearby anion, in a cell of charge +1", "site": "a vacancy of O", "place": "1.0 Å into the amorphous HfO₂ from interface 1, amorphous InGaZn₄O₇ under amorphous HfO₂", "stack": "amorphous HfO₂ on amorphous InGaZn₄O₇", "series": ["the reactions of one O vacancy (at O191, a vacancy of O) in a stack of amorphous HfO₂ on amorphous InGaZn₄O₇, by the reagent", "the step H in the O vacancy → the vacancy + H on a nearby anion, in a cell of charge +1, at the O vacancy of amorphous HfO₂ in a stack of amorphous HfO₂ on amorphous InGaZn₄O₇, by its depth at interface 1, amorphous InGaZn₄O₇ under amorphous HfO₂"], "model": "The clean cell has 263 atoms and is 11.0 × 11.0 Å in the plane. It repeats 14 Å of amorphous InGaZn₄O₇ and 12 Å of amorphous HfO₂, with no vacuum. The periodic stack has 14 Å of amorphous InGaZn₄O₇ and 12 Å of amorphous HfO₂, with two abrupt interfaces and no hydrogen. Both glasses were melted and quenched together, with walls to keep their cations from mixing, on the learned potential NEP89, and then annealed on the learned potential PET-MAD, while a restraint kept the layers from polarising along the normal. This one was chosen from 10 that r²SCAN relaxed, by their energies, gaps, built-in fields and odd coordinations. r²SCAN aged it by keeping whichever of 560 local disturbances lowered it, and relaxed its atoms and its period at a fixed area. It is one model of many possible local structures.", "method": "Plane-wave PAW DFT in our DFT code, with waves that fade out about a cutoff of 510 eV and end at 561, the one k-point (¼, ¼, ¼) and 0.01 eV of Gaussian smearing. A model of springs sketched routes for this step, with its possible partners and the sides from which they meet. A learned potential followed those, and proposed 4 routes. The meta-GGA r²SCAN took a single point at each one's top, and relaxed the ends of the lowest 1, with all atoms free in a fixed lattice. It ran a climbing-image nudged elastic band of five inner images on 1 of them. The screened hybrid HSE06 then relaxed that route's ends and band again. The values in the double range-separated hybrid HISS are single points on HSE06's structures. A charge's periodic images are removed by this study's own solution of Komsa and Pasquarello's model for layered dielectrics. A band edge is the bulk's in the same functional, lined up by the potential in its layer. Every functional's start, top and end were solved with a search for lower electronic states. This is one step at one site of one model, and another mechanism can be lower. The energies have no vibrations, tunnelling or temperature.", "known_errors": "Against 10 measured activation energies of H₂'s reaction with dangling bonds and of the H's loss, with zero-point terms, HSE06 was 0.35 eV off on average (16% of their size). That missed our marks, but beat predicting no change between like cases. The others' mean misses were: HISS 0.36 eV (17%), r²SCAN 0.39 eV (18%). At the Si and Ge of a channel, its barriers counted from H₂ in the gas were on average 0.33 eV too low (21%), and its energies to free an H atom 0.48 eV too high (18%). Some of the measured barriers count from H₂ dissolved in the oxide, which could move that first error by 0.1 eV (6%) either way. Those are all in Si, SiGe, SiC or SiO₂, and no other material's, passivant's or step's energy was checked. In 162 cases drawn at random, a wider search from another seed found a top over 0.1 eV lower in r²SCAN for 11, by up to 1.05 eV (65% of its barrier). In 124 cases, VASP's r²SCAN barrier on the same structures differed by 0.01 eV on average (0.9%).", "notes": ["The two paths differ in whether Zn29–O243 changes, so some of the functionals' spread may come from that."], "conventions": "The reaction energy is the end's less the start's. Each is this route's own local minimum, with the reactants or the products side by side, and their lowest form can lie well under it. Atoms keep their numbers in the clean stack, but for added ones and the site's own H, which follow those, and z runs across the layers. Each near atom is given in one periodic image, so a bond may cross the cell's edge. An IAO charge is an atom's charge in our DFT code's intrinsic atomic orbitals. This thin cell's gap is wider than the bulk's, so it can hold a carrier on atoms that it would leave in a thick layer.", "bonds_in_HSE06": {"broken": ["Zn29–O243", "Zn29–H264", "Zn32–O241"], "formed": ["O241–H264"]}, "barrier_eV": {"HSE06": 1.28, "HISS": 1.51, "r²SCAN": 1.27}, "reverse_barrier_eV": {"HSE06": 0.08, "HISS": 0.09, "r²SCAN": 0.04}, "reaction_energy_eV": {"HSE06": 1.2, "HISS": 1.41, "r²SCAN": 1.23}, "agreement_of_the_functionals": {"spread_of_the_barrier": "0.24 eV, or 19% of HSE06's barrier", "all_give_the_reaction_energy_one_sign": true}, "paths": {"HSE06": {"distance_along_it_angstrom": [0.0, 0.31, 0.6, 0.91, 1.26, 1.48, 1.75], "uncorrected_energy_eV": [0.0, 0.03, 0.18, 0.72, 1.28, 1.2, 1.18], "lengths_angstrom": {"Zn29–O243": [2.06, 2.07, 2.13, 2.23, 2.26, 2.29, 2.37], "Zn29–H264": [1.55, 1.54, 1.55, 1.65, 1.9, 2.08, 2.16], "Zn32–O241": [2.05, 2.05, 2.11, 2.31, 2.52, 2.58, 2.55], "O241–H264": [2.21, 2.16, 1.98, 1.64, 1.2, 1.03, 1.02]}}, "r²SCAN": {"distance_along_it_angstrom": [0.0, 0.22, 0.51, 0.76, 1.03, 1.27, 1.6], "uncorrected_energy_eV": [0.0, 0.01, 0.1, 0.41, 0.98, 1.26, 1.22], "lengths_angstrom": {"Zn29–H264": [1.53, 1.53, 1.53, 1.56, 1.7, 1.89, 2.1], "Zn32–O241": [2.06, 2.06, 2.1, 2.25, 2.43, 2.57, 2.62], "Hf167–H264": [2.16, 2.17, 2.22, 2.24, 2.23, 2.24, 2.31], "O241–H264": [2.22, 2.19, 2.06, 1.81, 1.48, 1.18, 1.04]}}}, "hydrogen's_vibrations_in_r²SCAN": {"moving_atoms_with_all_others_held": ["H264"], "harmonic_modes_per_cm": {"start": [589, 818, 1951], "top": ["847i", 926, 1303], "end": [800, 1098, 2266]}, "zero_point_energy_to_add_eV": {"barrier": {"H": -0.07, "D": -0.05}, "reverse_barrier": {"H": -0.12, "D": -0.085}, "reaction_energy": {"H": 0.05, "D": 0.035}}}, "rates": {"about": "Estimates as (kT/h) exp(−barrier/kT), with any zero-point term above, and with no entropy or tunnelling. They are for atoms that already lie as at that end, so the supply of a reactant isn't in them. A barrier under 0.15 eV has none, nor has a path with no top between its ends, or an end that is held or that lies over a dip. The isotope ratio is from the harmonic partition functions of the modes above. An error of 0.1 eV is a factor of 18 at 125 °C, and of 6 at 400 °C.", "forward at 125 °C": {"log10_per_second": {"HSE06": -2.4, "HISS": -5.3, "r²SCAN": -2.3}, "spread_in_decades": 3.0, "rate_over_that_with_D_for_every_moving_H": 2.0}, "forward at 400 °C": {"log10_per_second": {"HSE06": 4.1, "HISS": 2.4, "r²SCAN": 4.2}, "spread_in_decades": 1.8, "rate_over_that_with_D_for_every_moving_H": 1.7}}, "electrons_in_HSE06": {"gap of amorphous InGaZn₄O₇, eV": 2.47, "start": {"iao_charges": {"H264": -0.44, "Zn29": 1.39, "Hf167": 1.46, "Hf150": 1.53, "O241": -0.93}, "localised orbitals over the valence edge of amorphous InGaZn₄O₇": [{"eV": 0.17, "spin": "both", "filling": 1.0, "largest_shares": {"O241": 0.18, "O117": 0.13, "H264": 0.11, "O210": 0.1}}]}, "top": {"iao_charges": {"H264": 0.01, "Zn29": 0.99, "Hf167": 1.41, "Hf150": 1.52, "O241": -0.87}, "localised orbitals over the valence edge of amorphous InGaZn₄O₇": [{"eV": 2.1, "spin": "both", "filling": 1.0, "largest_shares": {"Zn29": 0.23, "H264": 0.21, "O241": 0.15, "O116": 0.05}}]}, "end": {"iao_charges": {"H264": 0.2, "Zn29": 0.85, "Hf167": 1.4, "Hf150": 1.52, "O241": -0.85}, "localised orbitals over the valence edge of amorphous InGaZn₄O₇": [{"eV": 2.32, "spin": "both", "filling": 1.0, "largest_shares": {"Zn29": 0.29, "H264": 0.16, "O241": 0.06, "O116": 0.06}}]}}, "ends_in_HSE06": {"start": [{"atom": "H264", "bonds_angstrom": {"Zn29": 1.546, "Hf167": 2.168}, "bond_angles_degrees": [121.6]}, {"atom": "Zn29", "bonds_angstrom": {"H264": 1.546, "O68": 1.946, "O243": 2.057, "O116": 2.067}, "bond_angles_degrees": [88.8, 98.5, 98.8, 105.8, 115.8, 137.5]}, {"atom": "Hf167", "bonds_angstrom": {"O80": 2.008, "O129": 2.113, "O241": 2.122, "O199": 2.138, "O117": 2.14, "O192": 2.166, "H264": 2.168}}, {"atom": "Hf150", "bonds_angstrom": {"O80": 1.871, "O195": 2.036, "O239": 2.107, "O245": 2.152, "O243": 2.252, "O196": 2.492}}, {"atom": "O241", "bonds_angstrom": {"Zn32": 2.053, "Hf169": 2.105, "Hf167": 2.122}, "bond_angles_degrees": [98.8, 115.1, 134.2]}], "end": [{"atom": "H264", "bonds_angstrom": {"O241": 1.016}}, {"atom": "Zn29", "bonds_angstrom": {"O68": 2.041, "O116": 2.16}, "bond_angles_degrees": [92.7]}, {"atom": "Hf167", "bonds_angstrom": {"O80": 1.987, "O192": 2.039, "O129": 2.101, "O117": 2.131, "O199": 2.151, "O241": 2.178}}, {"atom": "Hf150", "bonds_angstrom": {"O80": 1.88, "O195": 2.034, "O239": 2.09, "O245": 2.15, "O243": 2.219, "O196": 2.567}}, {"atom": "O241", "bonds_angstrom": {"H264": 1.016, "Hf167": 2.178, "Hf169": 2.233}, "bond_angles_degrees": [83.7, 96.5, 146.8]}]}, "near_atoms_in_HSE06_angstrom": {"start": {"H264": [-0.31, -0.61, 0.0], "O241": [0.25, 1.48, 0.44], "Zn29": [-0.85, -1.84, -0.77], "Hf167": [-1.65, 0.75, 1.04], "O91": [2.15, 0.27, -1.05], "Ga9": [0.84, 1.24, -1.94], "Zn46": [2.07, -1.68, -0.53], "Hf169": [2.23, 1.09, 1.03], "O234": [1.19, -0.06, 2.6], "O80": [-1.67, -0.9, 2.19], "O129": [-2.85, 0.24, -0.63], "O122": [-0.63, 0.53, -2.85], "O225": [2.86, -0.88, 1.09], "O116": [0.82, -2.94, -1.3], "O92": [0.41, 3.04, -1.72], "O117": [-2.04, 2.8, 0.58], "O245": [0.78, -3.03, 1.57], "Zn32": [-0.23, 3.47, 0.26], "O199": [-1.36, 1.83, 2.86], "O243": [-1.47, -3.43, 0.38], "Hf150": [-1.14, -2.67, 2.47], "O185": [1.71, 2.52, 2.54], "Hf176": [0.41, 1.45, 3.64], "O217": [2.94, 2.79, -0.13], "O192": [-3.66, 1.16, 1.73], "Zn26": [-4.53, 1.25, -0.06]}, "top, those over 0.1 Å from the start": {"H264": [0.0, 0.0, 0.0], "O241": [0.19, 1.14, 0.34], "Zn29": [-0.69, -1.61, -0.73], "Hf167": [-1.81, 0.7, 1.07], "O122": [-0.62, 0.6, -2.92], "Zn32": [-0.3, 3.6, 0.22], "O185": [1.57, 2.52, 2.45]}, "end, those over 0.1 Å from the start": {"H264": [0.15, 0.22, 0.1], "O241": [0.18, 1.16, 0.51], "Zn29": [-0.67, -1.56, -0.8], "Hf167": [-1.87, 0.71, 1.1], "Hf169": [2.34, 1.11, 1.07], "O234": [1.28, -0.06, 2.68], "O129": [-2.95, 0.28, -0.65], "O122": [-0.63, 0.62, -2.98], "O92": [0.4, 2.99, -1.61], "Zn32": [-0.33, 3.64, 0.22], "O185": [1.58, 2.53, 2.46], "O192": [-3.76, 1.16, 1.7], "Zn26": [-4.64, 1.27, -0.12]}}, "run_times": ["r²SCAN relaxation in our DFT code (263 atoms): 108 s on 16 vCPUs (AMD EPYC).", "r²SCAN single point with a search for lower states in our DFT code, 4 runs (263 atoms): 173 to 461 s each on 32 vCPUs (AMD EPYC).", "sketches of the reaction's routes from a model of springs: 5 s on 2 vCPUs (AMD EPYC).", "searches for saddles and their ends with a learned potential, and not DFT (263 atoms): 42 s on one shared H100.", "r²SCAN single point in our DFT code, 4 runs (263 atoms): 78 to 133 s each on 16 vCPUs (AMD EPYC, Intel Xeon).", "r²SCAN relaxation of a reaction's end in our DFT code, 2 runs (263 atoms): 231 to 506 s each on 16 vCPUs (Intel Xeon).", "r²SCAN elastic band in our DFT code (263 atoms): 726 s on 32 vCPUs (AMD EPYC).", "HSE06 relaxation in our DFT code (263 atoms): 42 s on one H200.", "HSE06 single point with a search for lower states in our DFT code (263 atoms): 1,211 s on 32 vCPUs (AMD EPYC).", "HSE06 relaxation of a reaction's end in our DFT code (263 atoms): 26 s on one H200.", "HSE06 relaxation of a reaction's end in our DFT code (263 atoms): 27 s on one H100.", "HSE06 elastic band in our DFT code (263 atoms): 118 s on one H200.", "HSE06 single point with a search for lower states in our DFT code, 2 runs (263 atoms): 61 to 68 s each on one H200.", "HSE06 single point with a search for lower states in our DFT code (263 atoms): 64 s on one H100.", "HISS single point with a search for lower states in our DFT code, 3 runs (263 atoms): 78 to 90 s each on one H200.", "HISS single point with a search for lower states in our DFT code (263 atoms): 1,617 s on 32 vCPUs (AMD EPYC).", "r²SCAN displacements of hydrogen in our DFT code, 3 runs (263 atoms): 302 to 434 s each on 16 vCPUs (AMD EPYC)."]}